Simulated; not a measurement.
{"formula": "ZnGa2O4", "space_group": "Fd-3m", "property": "the electronic and static permittivities, Born charges and optical vibrations at Γ", "method": {"name": "a repeat of the dielectric response, starting from the crystal as relaxed in r²SCAN", "program": "VASP 6.6.1", "run_in": "r²SCAN", "the_first_calculation_was_run_in": "r²SCAN", "as_run": ["VASP calculated the response to a field from finite fields, and the vibrations at Γ from displacements in r²SCAN, for the crystal as our DFT code relaxed it."], "by_quantity": ["birefringence: r²SCAN, of the electrons alone, at long wavelengths; in size", "refractive index: r²SCAN, of the electrons alone, at long wavelengths"], "the_first_calculation_in_general": "Perturbation theory gives the electronic permittivity and, except in most magnets, the Born charges. Where it can't take the ground state's functional, another stands in. Harmonic vibrations give the ions' part. Against measurements, r²SCAN's electronic permittivity was typically 5% off (HSE06's 2%), at worst 31% high or 66% low, and the top frequency 3%. Across 120 crystals, r²SCAN's static permittivity was typically 4% off below 20, and 21% above. Our DFT code gives the electrons' response and force constants. A repeat uses VASP. Our own scripts take slopes where runs give only forces or Berry phases, impose symmetry and sum rules, find the modes, and apply Gonze and Lee's formulas.", "caveats": ["VASP's response to a field is on a fixed k-mesh, and unlike our DFT code's has no test of its own error."]}, "notes": ["VASP calculated the response to a field from finite fields, and the vibrations at Γ from displacements in r²SCAN, for the crystal as our DFT code relaxed it.", "VASP's response to a field is on a fixed k-mesh, and unlike our DFT code's has no test of its own error. We set its finite fields up to 2.5 times as strong as those from which VASP warns of tunnelling."], "structure": {"origin_choice": 2, "cell": {"a": 8.328}, "sites": [["Zn", "8a", 0.125, 0.125, 0.125], ["Ga", "16d", 0.5, 0.5, 0.5], ["O", "32e", 0.2616, 0.2616, 0.2616]], "relaxed_in": "r²SCAN", "starting_structure": "a calculated one from the Materials Project"}, "values": {"electronic_permittivity": 3.81, "static_permittivity": 10.4, "refractive_index": 1.952, "birefringence": 0, "lowest_optical_vibration_at_Γ_in_cm⁻¹": 133, "highest_vibration_at_Γ_without_the_longitudinal_shift_in_cm⁻¹": 708, "highest_vibration_at_Γ_with_the_longitudinal_shift_in_cm⁻¹": 708}, "notes_on_the_results": {"notes": ["Electronic permittivity ε∞, with the ions held: 3.81. Well below the gap and above the vibrations, the mean gives a refractive index of 1.952.", "Born charges in e, as means over directions: Zn +2.24, Ga +3.08 (principal values +2.80, +2.80 and +3.64), O −2.10 (principal values −2.34, −1.98 and −1.98).", "Static permittivity, with the ions free and the cell held: 10.4. Of the 6.61 that the ions add to the mean, 4.59 comes from the vibration at 399 cm⁻¹ (kinetic energy 67% O and 33% Ga) and 1.27 from that at 331 cm⁻¹ (71% Ga, 19% Zn and 10% O). The lowest vibration that adds 0.1 or more is at 173 cm⁻¹ (55% Zn and 36% Ga), and adds 0.37. The polar vibrations' mean frequency, weighted by what each adds and taken over inverse squares, is 349 cm⁻¹.", "Optical vibrations at Γ, without the longitudinal shift, in cm⁻¹: 133 (×3), 173* (×3), 183 (×3), 220 (×2), 331* (×3), 332 (×3), 369 (×2), 399* (×3), 407, 425 (×3), 463 (×3), 555 (×2), 559* (×3), 607 (×3), 695, 708. Those marked * are infrared-active. The lowest one's kinetic energy is 93% Ga, and the highest one's 100% O. With the field that a long polar wave brings, the polar vibrations reach 670 cm⁻¹ at most, so the highest frequency is still the 708 of one that isn't polar."]}, "run_times": {"this_calculation": ["VASP, r²SCAN finite-field permittivity and Born charges with their ground state (14 atoms, 4×4×4 k-mesh): 59 min on 16 vCPUs (AMD EPYC).", "VASP, r²SCAN forces in one displaced cell for Γ phonons, 6 runs (14 atoms, 4×4×4 k-mesh): 87 s to 4.0 min each on 16 vCPUs (AMD EPYC), summing to 16 min.", "Together these used 20 vCPU-hours."]}}